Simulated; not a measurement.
{"formula": "Cu3SbSe3", "space_group": "Pnma", "property": "relaxed structure and ground state", "method": {"name": "optB86b-vdW", "program": "VASP 6.6.1", "in_general": "The crystal is relaxed with density functional theory in VASP, a plane-wave PAW code, using optB86b-vdW, a nonlocal van der Waals functional, with spin. DFT starts from a learned potential's guess (PET-MAD or PET-OMat) where that lies near the starting structure, and from the starting structure too where the guess goes far. A few collinear magnetic orders are tried wherever a moment survives, and the relaxation keeps the starting symmetry unless such an order lowers it. All this is at 0 K, for perfectly ordered crystals, without zero-point energy, spin–orbit coupling or a Hubbard U. VASP gives the energies, forces and stresses, and our own optimiser moves the atoms and the cell, with the stress corrected for the finite cutoff."}, "values": {"volume_Å3_per_atom": 20.41, "density_g_per_cm3": 6.38, "formation_energy_eV_per_atom": -0.115, "band_gap_eV": 0.47, "least_direct_gap_eV": 0.6, "magnetic_order": "none"}, "structure": {"cell": {"a": 7.889, "b": 10.417, "c": 6.954}, "sites": [["Cu", "4c", 0.1447, 0.25, 0.0711], ["Cu", "8d", 0.0956, 0.0464, 0.286], ["Sb", "4c", 0.2429, 0.25, 0.585], ["Se", "4c", -0.0292, 0.25, 0.3671], ["Se", "8d", 0.1511, 0.0681, 0.8409]], "relaxed_in": "optB86b-vdW", "starting_structure": "a measured one from the Crystallography Open Database", "before_relaxation": {"space_group": "Pnma", "cell": {"a": 7.986, "b": 10.614, "c": 6.837}, "sites": [["Cu", "4c", 0.1912, 0.25, 0.0691], ["Cu", "8d", 0.0913, 0.0427, 0.2554], ["Sb", "4c", 0.2511, 0.25, 0.6115], ["Se", "4c", 0.006, 0.25, 0.3643], ["Se", "8d", 0.1611, 0.0658, 0.8447]]}}, "measured": ["Measured at an unlisted temperature: a = 7.986 Å, b = 10.614 Å and c = 6.837 Å (Pfitzner, Zeitschrift für anorganische und allgemeine Chemie 621, 685, 1995; COD 1536567). The relaxed volume is 1.4% smaller. In the measured cell, the relaxed fractional coordinates put the farthest atom 0.37 Å from its measured place. One Sb atom's nearest Cu in the measured crystal lies at 3.16 Å, and in the relaxed one those two lie 3.47 Å apart. One Cu atom's 4 nearest Se in the measured crystal lie at a mean of 2.52 Å, and in the relaxed one the same atoms lie at a mean of 2.59 Å. Either the calculation or the measurement may be at fault, since published coordinates are often much less sure than the cell."], "notes_on_the_results": {"notes": ["Relaxed Cu₃SbSe₃: space group Pnma, 28 atoms in the primitive cell, 20.41 Å³ per atom, 6.38 g/cm³", "Neighbours: Cu1 has 4 Se (1 at 2.47, 2 at 2.48 and 1 at 2.61 Å), 2 Cu at 2.62 Å and 1 Sb at 3.35 Å [CuSe₄, with angles of 95, 100, 114 and 123°]. Cu2 has 4 Se (3 at 2.36 to 2.45 and 1 at 3.13 Å), 1 Cu at 2.62 Å and 1 Sb at 3.19 Å [CuSe₄, with angles of 78 to 139°]. Sb has 3 Se (1 at 2.63 and 2 at 2.70 Å) and 3 Cu (2 at 3.19 and 1 at 3.35 Å). Se1 has 4 Cu (2 at 2.41, 1 at 2.47 and 1 at 2.61 Å) and 1 Sb at 2.63 Å. Se2 has 4 Cu (3 at 2.36 to 2.48 and 1 at 3.13 Å) and 1 Sb at 2.70 Å.", "DFT ends in this structure both from the starting structure and from a learned potential's guess.", "Formation energy: −0.115 eV per atom, from fcc Cu (space group Fm-3m), rhombohedral Sb (space group R-3m) and trigonal Se (space group P3_121).", "Magnetism: no moments survive from a start with parallel spins.", "Band gap (optB86b-vdW): 0.47 eV, indirect, from Γ to a point near k = (0, 0.25, 0.27). At their nearest, the two edges' k-points lie 0.28 Å⁻¹ apart. The least direct gap is 0.60 eV, at a point near k = (0.05, 0, 0.06). Here k is in the reciprocal axes of the conventional cell."]}, "run_times": {"this_calculation": ["The learned potential PET-MAD, first guess at the structure, which DFT may not use (28 atoms): 16 s on 4 vCPUs (AMD EPYC).", "VASP, optB86b-vdW single point, 6 runs (28 atoms): from 3.0 min (12 k-points, spin-polarised, light settings) to 13 min (64 k-points) on 32 vCPUs, summing to 39 min.", "The learned potential PET-OMat, finite-difference Hessian to precondition DFT's relaxation, 3 runs (28 atoms): 10 to 12 s each on 4 vCPUs (Intel Xeon), summing to 34 s.", "VASP, optB86b-vdW relaxation, 3 runs (28 atoms): from 8.6 min (12 k-points, 6 steps) to 63 min (24 k-points, 11 steps) on 32 vCPUs, summing to 2.0 h.", "VASP, optB86b-vdW single point with band energies (28 atoms, 36 k-points, bands at 109 k-points): 19 min on 32 vCPUs (AMD EPYC).", "Together these used 94 vCPU-hours."]}}